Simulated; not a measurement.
{"formula": "AgIn2SbTe2", "space_group": "Cmc2_1", "property": "phonon spectrum", "method": {"name": "harmonic phonons by finite displacements in r²SCAN+rVV10", "program": "The DFT code for the forces and phonopy 4.13 for the dynamical matrices, with our own scripts for the force constants, their interpolation and the sums", "known_error": "In our tests of r²SCAN on insulators without moments, the highest optical frequency at Γ, without any longitudinal shift, was typically 1.3% from the measured one (91 crystals) and the entropy at 298 K 1.2% (62), with nine in ten within about 6 and 4%, but one soft polar mode was 30% too low. Those tests had phonopy's usual interpolation, and not this one, which hasn't been tested against measurement. It's least sure for the softest sound waves, which it can make too stiff or too soft, and so for the displacements, above all in layers, chains or molecules."}, "notes": ["The force constants are from frozen waves at 6 distinct wavevectors, on a superlattice that is at least 15 Å across. The softest waves were calculated again with more k-points.", "The band gap in r²SCAN+rVV10 is too small for Born charges, so the LO–TO splitting is left out near Γ, and the top of each band of modes may be too low. So may the highest frequency, and any gap between the bands may be too wide or not be real.", "The sums over the modes are given whether or not the crystal survives to each temperature, and leave out anharmonicity and thermal expansion.", "An instability between the calculated wavevectors could be missed, as could a weak one to a uniform strain.", "The Debye temperature is that of a Debye spectrum with the same mean frequency, and can lie far from the usual one, which rests on the sound waves.", "Wavevectors q are in the reciprocal axes of the conventional cell.", "The values leave out spin–orbit coupling.", "The remaining notes are on the crystal's structure and ground state.", "r²SCAN+rVV10 puts Cu's and Ag's filled d levels too high, so such a compound's gap is typically 0.6 to 1.1 eV too narrow, and can close."], "caution": "Some of these results are doubtful; see the notes after them.", "values": {"has_imaginary_modes": false, "highest_frequency_cm-1": 193, "optical_frequencies_at_gamma_cm-1": [21, 26, 40, 40, 43, 47, 47, 52, 53, 53, 95, 97, 99, 104, 108, 113, 115, 117, 127, 138, 138, 139, 140, 144, 144, 146, 149, 159, 165, 183, 185, 187, 189], "frequencies_at_zone_boundary_cm-1": {"q = (0, 0, 1/2)": [21, 21, 22, 22, 27, 27, 34, 34, 49, 49, 52, 52, 74, 74, 105, 105, 105, 105, 122, 122, 124, 124, 137, 137, 141, 141, 145, 145, 149, 149, 162, 162, 185, 185, 187, 187], "q = (1, 0, 0)": [24, 28, 30, 30, 31, 32, 38, 42, 44, 46, 47, 53, 69, 69, 90, 103, 105, 112, 116, 118, 119, 127, 137, 138, 141, 142, 142, 146, 147, 153, 158, 165, 186, 187, 188, 193], "q = (1/2, 1/2, 0)": [24, 29, 30, 30, 33, 34, 39, 39, 44, 46, 50, 50, 66, 67, 95, 101, 105, 110, 116, 118, 125, 126, 137, 137, 140, 141, 143, 144, 150, 152, 158, 165, 187, 187, 187, 189], "q = (1/2, 1/2, 1/2)": [28, 28, 31, 31, 36, 36, 39, 39, 39, 39, 45, 45, 84, 84, 89, 89, 106, 106, 123, 123, 126, 126, 139, 139, 142, 142, 146, 146, 148, 148, 160, 160, 185, 185, 188, 188], "q = (1, 0, 1/2)": [29, 29, 30, 30, 38, 38, 38, 38, 41, 41, 44, 44, 85, 85, 89, 89, 105, 105, 119, 119, 131, 131, 140, 140, 141, 141, 145, 145, 146, 146, 161, 161, 187, 187, 188, 188]}, "dispersion_cm-1": {"(ζ, 0, 0)": {"ζ = 0": [0, 0, 0, 21, 26, 40, 40, 43, 47, 47, 52, 53, 53, 95, 97, 99, 104, 108, 113, 115, 117, 127, 138, 138, 139, 140, 144, 144, 146, 149, 159, 165, 183, 185, 187, 189], "ζ = 1/2*": [16, 19, 30, 35, 36, 37, 39, 40, 41, 45, 45, 50, 52, 89, 90, 103, 108, 111, 111, 117, 118, 127, 138, 139, 140, 142, 143, 145, 147, 149, 158, 165, 184, 186, 187, 191], "ζ = 1": [24, 28, 30, 30, 31, 32, 38, 42, 44, 46, 47, 53, 69, 69, 90, 103, 105, 112, 116, 118, 119, 127, 137, 138, 141, 142, 142, 146, 147, 153, 158, 165, 186, 187, 188, 193]}, "(0, ζ, 0)": {"ζ = 0": [0, 0, 0, 21, 26, 40, 40, 43, 47, 47, 52, 53, 53, 95, 97, 99, 104, 108, 113, 115, 117, 127, 138, 138, 139, 140, 144, 144, 146, 149, 159, 165, 183, 185, 187, 189], "ζ = 1/2*": [25, 27, 30, 31, 33, 35, 36, 39, 39, 47, 50, 50, 63, 82, 85, 102, 104, 110, 118, 119, 122, 127, 136, 138, 141, 141, 143, 143, 151, 152, 158, 164, 186, 187, 188, 188], "ζ = 1": [24, 28, 30, 30, 31, 32, 38, 42, 44, 46, 47, 53, 69, 69, 90, 103, 105, 112, 116, 118, 119, 127, 137, 138, 141, 142, 142, 146, 147, 153, 158, 165, 186, 187, 188, 193]}, "(0, 0, ζ)": {"ζ = 0": [0, 0, 0, 21, 26, 40, 40, 43, 47, 47, 52, 53, 53, 95, 97, 99, 104, 108, 113, 115, 117, 127, 138, 138, 139, 140, 144, 144, 146, 149, 159, 165, 183, 185, 187, 189], "ζ = 1/4*": [14, 14, 22, 26, 33, 34, 40, 40, 40, 48, 49, 52, 54, 95, 101, 102, 103, 106, 116, 118, 120, 126, 138, 138, 142, 143, 144, 144, 145, 148, 160, 164, 184, 186, 187, 188], "ζ = 1/2": [21, 21, 22, 22, 27, 27, 34, 34, 49, 49, 52, 52, 74, 74, 105, 105, 105, 105, 122, 122, 124, 124, 137, 137, 141, 141, 145, 145, 149, 149, 162, 162, 185, 185, 187, 187]}}, "density_of_states": {"bin_width_cm-1": 10, "percent_of_modes": [0, 1, 7, 14, 10, 2, 1, 1, 2, 4, 7, 4, 7, 5, 16, 3, 3, 0, 11, 0]}, "mean_frequency_cm-1": 103, "mean_frequency_by_element_cm-1": {"Ag": 83, "In": 106, "Sb": 118, "Te": 101}, "debye_temperature_of_the_mean_frequency_K": 197, "widest_gap_cm-1": 18, "branch_groups": [{"branches": 32, "range_cm-1": [0, 165], "kinetic_energy_percent": {"Te": 37, "In": 31, "Ag": 19, "Sb": 14}}, {"branches": 4, "range_cm-1": [183, 193], "kinetic_energy_percent": {"In": 53, "Sb": 42}}], "zero_point_energy_meV_per_atom": 19.1, "vibrational_free_energy_meV_per_atom": {"50 K": 17, "100 K": 8, "200 K": -24, "298 K": -68, "600 K": -247, "1000 K": -544}, "vibrational_entropy_J_per_K_mol_atoms": {"50 K": 10.8, "100 K": 22.6, "200 K": 38.0, "298 K": 47.6, "600 K": 64.8, "1000 K": 77.5}, "isochoric_heat_capacity_J_per_K_mol_atoms": {"50 K": 13.3, "100 K": 20.3, "200 K": 23.6, "298 K": 24.3, "600 K": 24.8, "1000 K": 24.9}, "isochoric_specific_heat_at_298_K_J_per_g_K": 0.204, "mean_on_site_force_constant_N_per_m": {"Ag": 58, "In": 98, "Sb": 129, "Te": 93}, "rms_displacement_along_one_axis_at_298_K_Å": {"Ag": 0.178, "In": 0.146, "Sb": 0.141, "Te": 0.135}, "rms_displacement_along_one_axis_at_0_K_Å": {"Ag": 0.053, "In": 0.047, "Sb": 0.044, "Te": 0.043}, "rms_displacement_by_axis_at_298_K_Å": {"Ag": {"a": 0.188, "b": 0.179, "c": 0.165}, "In": {"a": 0.143, "b": 0.148, "c": 0.147}, "Sb": {"a": 0.14, "b": 0.137, "c": 0.145}, "Te": {"a": 0.139, "b": 0.135, "c": 0.131}}}, "structure": {"cell": {"a": 13.727, "b": 7.895, "c": 7.571}, "sites": [["Ag", "4a", 0, 0.1789, 0], ["In", "8b", 0.154, 0.3202, 0.4859], ["Sb", "4a", 0, 0.1376, 0.3532], ["Te", "8b", 0.168, 0.3369, 0.8666]], "relaxed_in": "r²SCAN+rVV10", "starting_structure": "a calculated one from the Alexandria database"}, "ground_state": {"method": "r²SCAN+rVV10", "program": "dft", "energy_above_hull_meV_per_atom": 85, "magnetic_order": "none"}, "notes_on_the_results": {"notes": ["For the interpolation, each force constant is shared among its pair's periodic images, with weights that fall as the seventh power of their distance, and the shares are then adjusted to meet Born and Huang's conditions of rotational invariance and zero stress. That leaves the modes at the superlattice's own wavevectors as they were calculated.", "With so small a gap the electrons are smeared by 0.15 eV, as a metal's are, which can put some of them across it.", "The zone's boundary is listed only where a wave doubles the cell. The softest mode there has 36% of its kinetic energy on Te, 30% on In, 21% on Ag and 13% on Sb, and moves the atoms mostly along a. Ag moves furthest.", "The dispersion's lines are in the reciprocal axes of the conventional cell, and run from Γ up to the wave that doubles the primitive cell. A point with * is interpolated, which is least sure for the lowest branches, and can make a real mode imaginary, or an imaginary one real. Without the LO–TO splitting, its longitudinal modes may be too low at ζ = 0, and any interpolated point is less sure."]}, "run_times": {"this_property": ["r²SCAN+rVV10 single point, 108 runs: from 18 s (12 atoms, 6×6×6 k-mesh) to 6.3 min (24 atoms, 240 k-points) on 16 vCPUs, summing to 3.2 h.", "phonopy, phonon spectrum and thermal properties from given force constants (12 atoms): 2 s on 4 vCPUs (AMD EPYC).", "phonopy, phonon spectrum and thermal properties from given force constants (12 atoms): 2 s on 1 vCPU (Intel Xeon).", "phonopy, phonon density of states from given force constants (12 atoms): 1 s on 1 vCPU (Intel Xeon).", "phonopy, phonon dispersion from given force constants (12 atoms): 1 s on 1 vCPU (Intel Xeon).", "Together these used 51 vCPU-hours."]}}